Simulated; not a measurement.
{"formula": "La2NiAu3", "space_group": "Pmm2", "property": "plasma frequency and Fermi velocity", "method": {"name": "r²SCAN", "program": "The DFT code and BoltzTraP2 26.3.1", "known_error": "In our tests on 28 metals, its plasma frequencies missed the measured ones by 13% in the median and were mostly too high, most of all in the magnets Fe and FeSn, at 1.7 and 2.6 times the measured."}, "notes": ["BoltzTraP2 interpolated the bands from 640 irreducible k-points. The sums over the Fermi surface are at 300 K, without spin–orbit coupling. The plasma frequency is Drude's, unscreened. All electrons are taken to have one mean free path λ, which isn't calculated. Correlations that make electrons heavier are left out."], "structure": {"cell": {"a": 3.845, "b": 4.746, "c": 7.674}, "sites": [["La", "1a", 0, 0, 0], ["La", "1b", 0, 0.5, 0.4828], ["Ni", "1c", 0.5, 0, 0.2865], ["Au", "1c", 0.5, 0, 0.6227], ["Au", "1d", 0.5, 0.5, 0.1748], ["Au", "1d", 0.5, 0.5, 0.817]], "relaxed_in": "r²SCAN", "starting_structure": "a calculated one from the Alexandria database"}, "values": {"plasma_frequency_eV": 4.2, "rms_fermi_velocity_1e5_m_per_s": 4.75, "resistivity_times_mean_free_path_1e-16_ohm_m2": 14.1, "lowest_plasma_frequency_eV": 3.87, "highest_plasma_frequency_eV": 4.43, "resistivity_times_mean_free_path_along_best_axis_1e-16_ohm_m2": 12.0, "resistivity_times_mean_free_path_along_worst_axis_1e-16_ohm_m2": 17.1}, "ground_state": {"method": "r²SCAN", "program": "dft", "energy_above_hull_meV_per_atom": 44, "magnetic_order": "none"}, "notes_on_the_results": {"notes": ["The plasma frequency is 4.43 eV along b, 4.27 along c and 3.87 along a, with a root mean square of 4.20. On their own k-mesh, these sums have 0.70 states per eV and atom at the Fermi level.", "The resistivity times λ is 12.0 × 10⁻¹⁶ Ω m² along b, 14.0 along c and 17.1 along a, with a harmonic mean of 14.1."]}, "run_times": {"this_property": ["r²SCAN single point with band energies (6 atoms, 320 k-points, bands at 99 k-points): 26 s on 4 vCPUs (AMD EPYC).", "r²SCAN single point with band energies, 4 runs (6 atoms, 320 k-points): from 13 s (bands at 258 k-points) to 21 s (bands at 640 k-points) on 16 vCPUs (AMD EPYC), summing to 64 s.", "BoltzTraP2, band interpolation and Boltzmann transport, 3 runs (6 atoms, 5 bands): from 5 s (99 irreducible k-points) to 8 s (640 irreducible k-points) on 4 vCPUs (Intel Xeon), summing to 19 s.", "Together these used 20 vCPU-minutes."]}}